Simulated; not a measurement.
{"series": "A radical takes an atom from the surface (the surface: Si(110), with one H on each top Si atom; the site: 1; the bond: to H; the atom's end groups: H; the atom's bonds to the solid: 3)", "what_changes": "the etchant", "about": "These values are gathered from the members' own records, and the series may have further members that aren't given here. A pair of members is compared in the methods that have both. The methods disagree on it if two put it in opposite orders, each by more than any stated margin, and it's otherwise too close to tell if one is within that margin. Signs are counted likewise. A percentage is null where the mean size is within the margin. Agreement between methods doesn't show that they're right.", "quantities": [{"quantity": "the barrier from the lowest earlier minimum on the surface to the saddle, in eV", "methods_and_checks": ["Plane-wave PAW DFT on slabs in VASP 6.6.1, with no zero-point terms. A learned potential proposed the structures, r²SCAN+rVV10 converged them, and any other method is a single point on those. For five abstractions of H from silanes and germane by H or Br atoms in the gas, whose measured activation energies are 0.03 to 0.22 eV, r²SCAN+rVV10 and HSE06-D3(BJ) gave no barrier, and CCSD(T) on r²SCAN+rVV10's paths was 67% too low, so all missed our mark. These checks, and any counts of repeated searches, are from calculations in our DFT code, another code. The quickest 26 of 28 steps that were searched afresh in both codes had the same sort of outcome, though in one a search found only a part of the path. Their r²SCAN+rVV10 barriers and other energies differed by a mean 0.018 eV (under 2%), and by at most 0.05 eV but for two reaction energies (0.13 and 0.28 eV), whose searches probably found different products. The other 2 weren't compared. RPBE has no dispersion term, so can put a state that dispersion binds, as it does a large adsorbed molecule, far too high. The methods' agreement is therefore also counted without it. A value “on a cluster” is a hybrid's on the slab, corrected to the named method on a cluster that is cut from it, and so isn't independent of that hybrid's."], "members": [{"member": "Br", "note": "A path with no barrier was found."}, {"member": "CF₃", "note": "Its own record lists a doubt.", "r²SCAN+rVV10": 0.07, "CCSD(T) on a cluster": 0.16, "HSE06-D3(BJ)": 0.06, "rev-vdW-DF2": -0.02, "RPBE": -0.01, "ωB97M-V on a cluster": 0.13}, {"member": "F", "note": "A path with no barrier was found."}, {"member": "I", "note": "The path rises with no saddle."}, {"member": "NF₂", "note": "Its own record lists a doubt.", "r²SCAN+rVV10": 0.4, "CCSD(T) on a cluster": 0.7, "HSE06-D3(BJ)": 0.49, "rev-vdW-DF2": 0.25, "RPBE": 0.4, "ωB97M-V on a cluster": 0.68}, {"member": "OH", "note": "The etchant first binds elsewhere (Si55–O85), so the path starts from there."}], "agreement": {"margin": 0.03, "all methods but CCSD(T) on a cluster and RPBE and ωB97M-V on a cluster": {"on_each_member's_sign": {"agree": 1, "disagree": 0, "too_close_to_tell": 1}, "on_each_pair's_order": {"agree": 1, "disagree": 0}}, "all methods": {"on_each_member's_sign": {"agree": 1, "disagree": 0, "too_close_to_tell": 1}, "on_each_pair's_order": {"agree": 1, "disagree": 0}}, "HSE06-D3(BJ) against r²SCAN+rVV10": {"on_each_member's_sign": {"agree": 2, "disagree": 0}, "on_each_pair's_order": {"agree": 1, "disagree": 0}, "mean_difference": 0.04, "mean_absolute_difference_as_percent_of_the_mean_size": 21.3, "mean_absolute_difference_in_changes_between_members_as_percent_of_their_mean_size": 30.3}, "rev-vdW-DF2 against r²SCAN+rVV10": {"on_each_member's_sign": {"agree": 1, "disagree": 0, "too_close_to_tell": 1}, "on_each_pair's_order": {"agree": 1, "disagree": 0}, "mean_difference": -0.12, "mean_absolute_difference_as_percent_of_the_mean_size": 51.1, "mean_absolute_difference_in_changes_between_members_as_percent_of_their_mean_size": 18.2}, "CCSD(T) on a cluster against r²SCAN+rVV10": {"on_each_member's_sign": {"agree": 2, "disagree": 0}, "on_each_pair's_order": {"agree": 1, "disagree": 0}, "mean_difference": 0.195, "mean_absolute_difference_as_percent_of_the_mean_size": 83.0, "mean_absolute_difference_in_changes_between_members_as_percent_of_their_mean_size": 63.6}, "RPBE against r²SCAN+rVV10": {"on_each_member's_sign": {"agree": 1, "disagree": 0, "too_close_to_tell": 1}, "on_each_pair's_order": {"agree": 1, "disagree": 0}, "mean_difference": -0.04, "mean_absolute_difference_as_percent_of_the_mean_size": 17.0, "mean_absolute_difference_in_changes_between_members_as_percent_of_their_mean_size": 24.2}, "ωB97M-V on a cluster against r²SCAN+rVV10": {"on_each_member's_sign": {"agree": 2, "disagree": 0}, "on_each_pair's_order": {"agree": 1, "disagree": 0}, "mean_difference": 0.17, "mean_absolute_difference_as_percent_of_the_mean_size": 72.3, "mean_absolute_difference_in_changes_between_members_as_percent_of_their_mean_size": 66.7}}}, {"quantity": "the largest rise on the whole way from the reactants to the products, any desorption included, in eV", "methods_and_checks": ["Plane-wave PAW DFT on slabs in VASP 6.6.1, with no zero-point terms. A learned potential proposed the structures, r²SCAN+rVV10 converged them, and any other method is a single point on those. For five abstractions of H from silanes and germane by H or Br atoms in the gas, whose measured activation energies are 0.03 to 0.22 eV, r²SCAN+rVV10 and HSE06-D3(BJ) gave no barrier, and CCSD(T) on r²SCAN+rVV10's paths was 67% too low, so all missed our mark. These checks, and any counts of repeated searches, are from calculations in our DFT code, another code. The quickest 26 of 28 steps that were searched afresh in both codes had the same sort of outcome, though in one a search found only a part of the path. Their r²SCAN+rVV10 barriers and other energies differed by a mean 0.018 eV (under 2%), and by at most 0.05 eV but for two reaction energies (0.13 and 0.28 eV), whose searches probably found different products. The other 2 weren't compared. RPBE has no dispersion term, so can put a state that dispersion binds, as it does a large adsorbed molecule, far too high. The methods' agreement is therefore also counted without it. A value “on a cluster” is a hybrid's on the slab, corrected to the named method on a cluster that is cut from it, and so isn't independent of that hybrid's."], "members": [{"member": "Br", "note": "No saddle was found. Its own record lists a doubt.", "r²SCAN+rVV10": 0.31, "CCSD(T) on a cluster": 0.13, "HSE06-D3(BJ)": 0.32, "rev-vdW-DF2": 0.36, "RPBE": 0.04, "ωB97M-V on a cluster": 0.16}, {"member": "CF₃", "note": "Its own record lists a doubt.", "r²SCAN+rVV10": 0.16, "CCSD(T) on a cluster": 0.16, "HSE06-D3(BJ)": 0.16, "rev-vdW-DF2": 0.16, "RPBE": 0.1, "ωB97M-V on a cluster": 0.13}, {"member": "F", "note": "No saddle was found. Its own record lists a doubt.", "r²SCAN+rVV10": 0.2, "HSE06-D3(BJ)": 0.18, "rev-vdW-DF2": 0.21, "RPBE": 0.06, "ωB97M-V on a cluster": 0.12}, {"member": "I", "note": "No saddle was found. Its own record lists a doubt.", "r²SCAN+rVV10": 0.56, "CCSD(T) on a cluster": 0.47, "HSE06-D3(BJ)": 0.58, "rev-vdW-DF2": 0.63, "RPBE": 0.23, "ωB97M-V on a cluster": 0.55}, {"member": "NF₂", "note": "Its own record lists a doubt.", "r²SCAN+rVV10": 0.4, "CCSD(T) on a cluster": 0.7, "HSE06-D3(BJ)": 0.49, "rev-vdW-DF2": 0.25, "RPBE": 0.48, "ωB97M-V on a cluster": 0.68}, {"member": "OH", "note": "The etchant first binds elsewhere (Si55–O85), so the path starts from there."}], "agreement": {"margin": 0.03, "all methods but CCSD(T) on a cluster and RPBE and ωB97M-V on a cluster": {"on_each_member's_sign": {"agree": 5, "disagree": 0}, "on_each_pair's_order": {"agree": 8, "disagree": 1, "too_close_to_tell": 1}}, "all methods": {"on_each_member's_sign": {"agree": 5, "disagree": 0}, "on_each_pair's_order": {"agree": 5, "disagree": 4, "too_close_to_tell": 1}}, "HSE06-D3(BJ) against r²SCAN+rVV10": {"on_each_member's_sign": {"agree": 5, "disagree": 0}, "on_each_pair's_order": {"agree": 9, "disagree": 0, "too_close_to_tell": 1}, "mean_difference": 0.02, "mean_absolute_difference_as_percent_of_the_mean_size": 8.6, "mean_absolute_difference_in_changes_between_members_as_percent_of_their_mean_size": 24.0}, "rev-vdW-DF2 against r²SCAN+rVV10": {"on_each_member's_sign": {"agree": 5, "disagree": 0}, "on_each_pair's_order": {"agree": 9, "disagree": 1}, "mean_difference": -0.004, "mean_absolute_difference_as_percent_of_the_mean_size": 17.2, "mean_absolute_difference_in_changes_between_members_as_percent_of_their_mean_size": 49.0}, "RPBE against r²SCAN+rVV10": {"on_each_member's_sign": {"agree": 5, "disagree": 0}, "on_each_pair's_order": {"agree": 6, "disagree": 3, "too_close_to_tell": 1}, "mean_difference": -0.144, "mean_absolute_difference_as_percent_of_the_mean_size": 54.0, "mean_absolute_difference_in_changes_between_members_as_percent_of_their_mean_size": 103.0}, "ωB97M-V on a cluster against r²SCAN+rVV10": {"on_each_member's_sign": {"agree": 5, "disagree": 0}, "on_each_pair's_order": {"agree": 7, "disagree": 1, "too_close_to_tell": 2}, "mean_difference": 0.002, "mean_absolute_difference_as_percent_of_the_mean_size": 33.7, "mean_absolute_difference_in_changes_between_members_as_percent_of_their_mean_size": 93.0}, "CCSD(T) on a cluster against r²SCAN+rVV10": {"on_each_member's_sign": {"agree": 4, "disagree": 0}, "on_each_pair's_order": {"agree": 4, "disagree": 1, "too_close_to_tell": 1}, "mean_difference": 0.0075, "mean_absolute_difference_as_percent_of_the_mean_size": 39.9, "mean_absolute_difference_in_changes_between_members_as_percent_of_their_mean_size": 118.6}}}, {"quantity": "the saddle's energy from the gas, in eV", "methods_and_checks": ["Plane-wave PAW DFT on slabs in VASP 6.6.1, with no zero-point terms. A learned potential proposed the structures, r²SCAN+rVV10 converged them, and any other method is a single point on those. For five abstractions of H from silanes and germane by H or Br atoms in the gas, whose measured activation energies are 0.03 to 0.22 eV, r²SCAN+rVV10 and HSE06-D3(BJ) gave no barrier, and CCSD(T) on r²SCAN+rVV10's paths was 67% too low, so all missed our mark. These checks, and any counts of repeated searches, are from calculations in our DFT code, another code. The quickest 26 of 28 steps that were searched afresh in both codes had the same sort of outcome, though in one a search found only a part of the path. Their r²SCAN+rVV10 barriers and other energies differed by a mean 0.018 eV (under 2%), and by at most 0.05 eV but for two reaction energies (0.13 and 0.28 eV), whose searches probably found different products. The other 2 weren't compared. RPBE has no dispersion term, so can put a state that dispersion binds, as it does a large adsorbed molecule, far too high. The methods' agreement is therefore also counted without it. A value “on a cluster” is a hybrid's on the slab, corrected to the named method on a cluster that is cut from it, and so isn't independent of that hybrid's."], "members": [{"member": "Br", "note": "A path with no barrier was found."}, {"member": "CF₃", "note": "Its own record lists a doubt.", "r²SCAN+rVV10": -0.11, "CCSD(T) on a cluster": 0.03, "HSE06-D3(BJ)": -0.08, "rev-vdW-DF2": -0.19, "RPBE": 0.1, "ωB97M-V on a cluster": -0.01}, {"member": "F", "note": "A path with no barrier was found."}, {"member": "I", "note": "The path rises with no saddle."}, {"member": "NF₂", "note": "Its own record lists a doubt.", "r²SCAN+rVV10": 0.27, "CCSD(T) on a cluster": 0.6, "HSE06-D3(BJ)": 0.4, "rev-vdW-DF2": 0.14, "RPBE": 0.48, "ωB97M-V on a cluster": 0.57}, {"member": "OH", "note": "The etchant first binds elsewhere (Si55–O85), so the path starts from there."}], "agreement": {"margin": 0.03, "all methods but CCSD(T) on a cluster and RPBE and ωB97M-V on a cluster": {"on_each_member's_sign": {"agree": 2, "disagree": 0}, "on_each_pair's_order": {"agree": 1, "disagree": 0}}, "all methods": {"on_each_member's_sign": {"agree": 1, "disagree": 1}, "on_each_pair's_order": {"agree": 1, "disagree": 0}}, "HSE06-D3(BJ) against r²SCAN+rVV10": {"on_each_member's_sign": {"agree": 2, "disagree": 0}, "on_each_pair's_order": {"agree": 1, "disagree": 0}, "mean_difference": 0.08, "mean_absolute_difference_as_percent_of_the_mean_size": 42.1, "mean_absolute_difference_in_changes_between_members_as_percent_of_their_mean_size": 26.3}, "rev-vdW-DF2 against r²SCAN+rVV10": {"on_each_member's_sign": {"agree": 2, "disagree": 0}, "on_each_pair's_order": {"agree": 1, "disagree": 0}, "mean_difference": -0.105, "mean_absolute_difference_as_percent_of_the_mean_size": 55.3, "mean_absolute_difference_in_changes_between_members_as_percent_of_their_mean_size": 13.2}, "CCSD(T) on a cluster against r²SCAN+rVV10": {"on_each_member's_sign": {"agree": 1, "disagree": 0, "too_close_to_tell": 1}, "on_each_pair's_order": {"agree": 1, "disagree": 0}, "mean_difference": 0.235, "mean_absolute_difference_as_percent_of_the_mean_size": 123.7, "mean_absolute_difference_in_changes_between_members_as_percent_of_their_mean_size": 50.0}, "RPBE against r²SCAN+rVV10": {"on_each_member's_sign": {"agree": 1, "disagree": 1}, "on_each_pair's_order": {"agree": 1, "disagree": 0}, "mean_difference": 0.21, "mean_absolute_difference_as_percent_of_the_mean_size": 110.5, "mean_absolute_difference_in_changes_between_members_as_percent_of_their_mean_size": 0.0}, "ωB97M-V on a cluster against r²SCAN+rVV10": {"on_each_member's_sign": {"agree": 1, "disagree": 0, "too_close_to_tell": 1}, "on_each_pair's_order": {"agree": 1, "disagree": 0}, "mean_difference": 0.2, "mean_absolute_difference_as_percent_of_the_mean_size": 105.3, "mean_absolute_difference_in_changes_between_members_as_percent_of_their_mean_size": 52.6}}}, {"quantity": "the reaction energy, in eV", "methods_and_checks": ["Plane-wave PAW DFT on slabs in VASP 6.6.1, with no zero-point terms. A learned potential proposed the structures, r²SCAN+rVV10 converged them, and any other method is a single point on those. For five abstractions of H from silanes and germane by H or Br atoms in the gas, whose measured activation energies are 0.03 to 0.22 eV, r²SCAN+rVV10 and HSE06-D3(BJ) gave no barrier, and CCSD(T) on r²SCAN+rVV10's paths was 67% too low, so all missed our mark. These checks, and any counts of repeated searches, are from calculations in our DFT code, another code. The quickest 26 of 28 steps that were searched afresh in both codes had the same sort of outcome, though in one a search found only a part of the path. Their r²SCAN+rVV10 barriers and other energies differed by a mean 0.018 eV (under 2%), and by at most 0.05 eV but for two reaction energies (0.13 and 0.28 eV), whose searches probably found different products. The other 2 weren't compared. RPBE has no dispersion term, so can put a state that dispersion binds, as it does a large adsorbed molecule, far too high. The methods' agreement is therefore also counted without it. A value “on a cluster” is a hybrid's on the slab, corrected to the named method on a cluster that is cut from it, and so isn't independent of that hybrid's."], "members": [{"member": "Br", "note": "Its own record lists a doubt.", "r²SCAN+rVV10": -0.52, "CCSD(T) on a cluster": -0.39, "HSE06-D3(BJ)": -0.52, "rev-vdW-DF2": -0.52, "RPBE": -0.54, "ωB97M-V on a cluster": -0.32}, {"member": "CF₃", "note": "Its own record lists a doubt.", "r²SCAN+rVV10": -1.15, "CCSD(T) on a cluster": -1.3, "HSE06-D3(BJ)": -1.26, "rev-vdW-DF2": -1.21, "RPBE": -1.2, "ωB97M-V on a cluster": -1.27}, {"member": "F", "note": "Its own record lists a doubt.", "r²SCAN+rVV10": -2.5, "HSE06-D3(BJ)": -2.5, "rev-vdW-DF2": -2.74, "RPBE": -2.62, "ωB97M-V on a cluster": -2.41}, {"member": "I", "note": "Its own record lists a doubt.", "r²SCAN+rVV10": 0.07, "CCSD(T) on a cluster": 0.17, "HSE06-D3(BJ)": 0.03, "rev-vdW-DF2": 0.02, "RPBE": 0.01, "ωB97M-V on a cluster": 0.25}, {"member": "NF₂", "note": "Its own record lists a doubt.", "r²SCAN+rVV10": 0.24, "CCSD(T) on a cluster": 0.12, "HSE06-D3(BJ)": 0.13, "rev-vdW-DF2": 0.14, "RPBE": 0.15, "ωB97M-V on a cluster": 0.14}, {"member": "OH", "note": "Its own record lists a doubt.", "r²SCAN+rVV10": -1.77, "HSE06-D3(BJ)": -1.83, "rev-vdW-DF2": -1.94, "RPBE": -1.87, "ωB97M-V on a cluster": -1.74}], "agreement": {"margin": 0.03, "all methods but CCSD(T) on a cluster and RPBE and ωB97M-V on a cluster": {"on_each_member's_sign": {"agree": 5, "disagree": 0, "too_close_to_tell": 1}, "on_each_pair's_order": {"agree": 15, "disagree": 0}}, "all methods": {"on_each_member's_sign": {"agree": 5, "disagree": 0, "too_close_to_tell": 1}, "on_each_pair's_order": {"agree": 14, "disagree": 1}}, "HSE06-D3(BJ) against r²SCAN+rVV10": {"on_each_member's_sign": {"agree": 5, "disagree": 0, "too_close_to_tell": 1}, "on_each_pair's_order": {"agree": 15, "disagree": 0}, "mean_difference": -0.0533, "mean_absolute_difference_as_percent_of_the_mean_size": 5.1, "mean_absolute_difference_in_changes_between_members_as_percent_of_their_mean_size": 4.5}, "rev-vdW-DF2 against r²SCAN+rVV10": {"on_each_member's_sign": {"agree": 5, "disagree": 0, "too_close_to_tell": 1}, "on_each_pair's_order": {"agree": 15, "disagree": 0}, "mean_difference": -0.103, "mean_absolute_difference_as_percent_of_the_mean_size": 9.9, "mean_absolute_difference_in_changes_between_members_as_percent_of_their_mean_size": 8.1}, "RPBE against r²SCAN+rVV10": {"on_each_member's_sign": {"agree": 5, "disagree": 0, "too_close_to_tell": 1}, "on_each_pair's_order": {"agree": 15, "disagree": 0}, "mean_difference": -0.0733, "mean_absolute_difference_as_percent_of_the_mean_size": 7.0, "mean_absolute_difference_in_changes_between_members_as_percent_of_their_mean_size": 3.4}, "ωB97M-V on a cluster against r²SCAN+rVV10": {"on_each_member's_sign": {"agree": 6, "disagree": 0}, "on_each_pair's_order": {"agree": 14, "disagree": 1}, "mean_difference": 0.0467, "mean_absolute_difference_as_percent_of_the_mean_size": 11.5, "mean_absolute_difference_in_changes_between_members_as_percent_of_their_mean_size": 12.6}, "CCSD(T) on a cluster against r²SCAN+rVV10": {"on_each_member's_sign": {"agree": 4, "disagree": 0}, "on_each_pair's_order": {"agree": 5, "disagree": 1}, "mean_difference": -0.01, "mean_absolute_difference_as_percent_of_the_mean_size": 25.3, "mean_absolute_difference_in_changes_between_members_as_percent_of_their_mean_size": 22.3}}}, {"quantity": "the adsorption energy, in eV", "methods_and_checks": ["Plane-wave PAW DFT on slabs in VASP 6.6.1, with no zero-point terms. A learned potential proposed the structures, r²SCAN+rVV10 converged them, and any other method is a single point on those. For five abstractions of H from silanes and germane by H or Br atoms in the gas, whose measured activation energies are 0.03 to 0.22 eV, r²SCAN+rVV10 and HSE06-D3(BJ) gave no barrier, and CCSD(T) on r²SCAN+rVV10's paths was 67% too low, so all missed our mark. These checks, and any counts of repeated searches, are from calculations in our DFT code, another code. The quickest 26 of 28 steps that were searched afresh in both codes had the same sort of outcome, though in one a search found only a part of the path. Their r²SCAN+rVV10 barriers and other energies differed by a mean 0.018 eV (under 2%), and by at most 0.05 eV but for two reaction energies (0.13 and 0.28 eV), whose searches probably found different products. The other 2 weren't compared. RPBE has no dispersion term, so can put a state that dispersion binds, as it does a large adsorbed molecule, far too high. The methods' agreement is therefore also counted without it. A value “on a cluster” is a hybrid's on the slab, corrected to the named method on a cluster that is cut from it, and so isn't independent of that hybrid's."], "members": [{"member": "CF₃", "note": "Its own record lists a doubt.", "r²SCAN+rVV10": -0.18, "CCSD(T) on a cluster": -0.14, "HSE06-D3(BJ)": -0.14, "rev-vdW-DF2": -0.17, "RPBE": 0.1, "ωB97M-V on a cluster": -0.14}, {"member": "I", "note": "Its own record lists a doubt.", "r²SCAN+rVV10": -0.5, "CCSD(T) on a cluster": -0.3, "HSE06-D3(BJ)": -0.55, "rev-vdW-DF2": -0.61, "RPBE": -0.22, "ωB97M-V on a cluster": -0.3}, {"member": "NF₂", "note": "Its own record lists a doubt.", "r²SCAN+rVV10": -0.13, "CCSD(T) on a cluster": -0.1, "HSE06-D3(BJ)": -0.09, "rev-vdW-DF2": -0.11, "RPBE": 0.08, "ωB97M-V on a cluster": -0.11}], "agreement": {"margin": 0.03, "all methods but CCSD(T) on a cluster and RPBE and ωB97M-V on a cluster": {"on_each_member's_sign": {"agree": 3, "disagree": 0}, "on_each_pair's_order": {"agree": 3, "disagree": 0}}, "all methods": {"on_each_member's_sign": {"agree": 1, "disagree": 2}, "on_each_pair's_order": {"agree": 2, "disagree": 0, "too_close_to_tell": 1}}, "HSE06-D3(BJ) against r²SCAN+rVV10": {"on_each_member's_sign": {"agree": 3, "disagree": 0}, "on_each_pair's_order": {"agree": 3, "disagree": 0}, "mean_difference": 0.01, "mean_absolute_difference_as_percent_of_the_mean_size": 16.0, "mean_absolute_difference_in_changes_between_members_as_percent_of_their_mean_size": 24.3}, "rev-vdW-DF2 against r²SCAN+rVV10": {"on_each_member's_sign": {"agree": 3, "disagree": 0}, "on_each_pair's_order": {"agree": 3, "disagree": 0}, "mean_difference": -0.0267, "mean_absolute_difference_as_percent_of_the_mean_size": 17.3, "mean_absolute_difference_in_changes_between_members_as_percent_of_their_mean_size": 35.1}, "CCSD(T) on a cluster against r²SCAN+rVV10": {"on_each_member's_sign": {"agree": 3, "disagree": 0}, "on_each_pair's_order": {"agree": 3, "disagree": 0}, "mean_difference": 0.09, "mean_absolute_difference_as_percent_of_the_mean_size": 33.3, "mean_absolute_difference_in_changes_between_members_as_percent_of_their_mean_size": 45.9}, "RPBE against r²SCAN+rVV10": {"on_each_member's_sign": {"agree": 1, "disagree": 2}, "on_each_pair's_order": {"agree": 2, "disagree": 0, "too_close_to_tell": 1}, "mean_difference": 0.257, "mean_absolute_difference_as_percent_of_the_mean_size": 95.1, "mean_absolute_difference_in_changes_between_members_as_percent_of_their_mean_size": 18.9}, "ωB97M-V on a cluster against r²SCAN+rVV10": {"on_each_member's_sign": {"agree": 3, "disagree": 0}, "on_each_pair's_order": {"agree": 2, "disagree": 0, "too_close_to_tell": 1}, "mean_difference": 0.0867, "mean_absolute_difference_as_percent_of_the_mean_size": 32.1, "mean_absolute_difference_in_changes_between_members_as_percent_of_their_mean_size": 48.6}}}]}